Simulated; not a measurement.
{"title": "Selective deposition: MoO₂Cl₂ [dichlorodioxomolybdenum] on a layer of the inhibitor SiMe₂(C₂H₄CF₃)(NMe₂) [(dimethylamino)dimethyl(3,3,3-trifluoropropyl)silane] on amorphous Al₂O₃ with 7.2 OH per nm²", "layer": {"each_molecule_binds_by": "SiMe₂(C₂H₄CF₃)(NMe₂) + H* → SiC₅H₁₀F₃* + C₂H₇N", "note": "The layer is taken as given here, whether or not it would form and last at a process's temperature."}, "notation": "A star marks what is bound to the surface, and an inhibitor's group is written as its formula in square brackets.", "series": [{"series": "Selective deposition: MoO₂Cl₂ [dichlorodioxomolybdenum] on a layer of SiMe₂(C₂H₄CF₃)(NMe₂) [(dimethylamino)dimethyl(3,3,3-trifluoropropyl)silane] on each surface", "what_changes": "the surface"}, {"series": "Selective deposition: each precursor on a layer of SiMe₂(C₂H₄CF₃)(NMe₂) [(dimethylamino)dimethyl(3,3,3-trifluoropropyl)silane] on amorphous Al₂O₃ with 7.2 OH per nm²", "what_changes": "the precursor"}, {"series": "Selective deposition: MoO₂Cl₂ [dichlorodioxomolybdenum] on a layer of each inhibitor on amorphous Al₂O₃ with 7.2 OH per nm²", "what_changes": "the inhibitor"}], "method": {"slab": "The slab was cut from a glass that the learned potential PET-MAD-S 1.6 quenched from the melt, and that r²SCAN+rVV10 relaxed to zero stress. Its lower part is held, and carries three split water molecules. That potential placed the water, and annealed the slab, and r²SCAN+rVV10 then chose among several forms. Learned potentials proposed the layer's packing. For this record DFT relaxed all but the 52 held atoms of the slab's 147 (Al₃₆Si₂C₁₀H₃₂O₆₁F₆), in a periodic cell of 10.36 by 10.70 Å at 90° (1.11 nm²) that is 30 Å high. Those atoms and that height are the full layer's.", "dft": "Plane-wave PAW DFT, with a cutoff of 570 eV (around which the plane waves fade out), the Γ point alone, Gaussian smearing of 0.01 eV and a dipole correction. Each gas is one molecule in a box, at the same cutoff. Structures were converged on r²SCAN+rVV10's own forces, to 0.05 eV/Å, or at worst 0.1, unless a doubt says otherwise, by our optimiser, in which a learned potential only chooses the next point. Each energy is then a single point with a search for lower electronic states, magnetic ones included. The values in HSE06-D3(BJ), optB88-vdW, rev-vdW-DF2 and ωB97M-V are such single points on r²SCAN+rVV10's structures, and not those methods' own minima or saddles.", "search": "The structures were proposed by the potential PET-MAD (PET-MAD-S 1.6, learned from r²SCAN without spin), with D3(BJ) added. For binding, the whole precursor was dropped on the layer from up to 32 starts, and the lowest were briefly annealed with the layer. A reaction's own start counts as bound too, unless the potential's way in to it has a hump that would hinder it. A lower start behind such a hump is noted, or listed as a reaction if it binds by over 1.8 eV. Each search's energies count from the lowest, in DFT, of a few forms of the layer alone, among them any lower one that it had itself made. These reactions were searched, unless a note says otherwise: up to three sorts with the face itself, at the roomiest places that the layer leaves, and the likeliest of a few sorts of attack on the inhibitor. For each, the precursor was lowered into the layer from up to 32 starts, held with its bonds half made, and annealed. The lowest structures were climbed to saddles, or scanned along those bonds. Where the top was low, the precursor was also drawn back out by stages, to look for a higher point on its way in. DFT then converged the best path's top and its products, but didn't follow the path between them. A saddle has a negative curvature in DFT along the reacting bonds, and may have soft unstable motions besides. Where none was reached, the top is a structure that springs held, without the springs' energy, which can lie above or below the true saddle. Where the way in has a top too, the values are for the one whose free energy at 500 K is estimated to be higher, and each rate takes whichever is higher by its own method and temperature. A second learned potential also annealed some of the best structures, and its structure is used where DFT found that clearly lower. A lower pose or path, or another reaction altogether, may exist.", "states": "All of these are r²SCAN+rVV10's, unless a key names another method. An atom's number is its place in the cell, and a bonded neighbour is any atom within about 1.3 times the sum of the covalent radii, which at a saddle can be a mere contact. Energies count from the surface before the step, with any arriving gas far away. A slab's gap and edges are those of the whole thin slab at its k-points, surface states and underside included, so they aren't the material's own. The dipole is the whole cell's, and is positive where its positive end is on top. The room above a site is the mean distance to the inhibitors' nearest heavy atom from points 1.5, 3 and 4.5 Å above it, each counted up to 6 Å. Positions are those of the precursor and the atoms that hold it, with the vacuum along +z.", "rates": "Rates are by transition-state theory, from each named method's energies on r²SCAN+rVV10's structures, with a value for each temperature. The spread is the range of the methods' logarithms. rev-vdW-DF2 and optB88-vdW are close kin, so their agreement shows little. Gases are ideal, with their translation, rigid rotation, symmetry number and spin. Calculated vibrations are r²SCAN+rVV10's harmonic ones, of the whole molecule and of the surface's light atoms that it engages. A small imaginary one counts as real, and any under 50 cm⁻¹ is raised to that. Estimated vibrations come from a rule of ours, which turns a gas's rigid motions into soft vibrations and is fitted to calculated ones, so their prefactors are only typical ones. On 919 calculated states, most of them outside that fit, it misses the free energy's thermal part by 12% on average (about 13-fold in a rate at 280 °C), and by far more with bulky ligands, so it's shifted to match a like calculated state where there is one. Every site is taken to cover 0.2 nm², to match the calculated one, to ignore its neighbours and to trap each molecule that strikes it while it's empty. Desorption follows from that by detailed balance. “At once” marks a constant over kT/h, about 10¹³ s⁻¹, where this theory fails and no spread is given. A reaction's rate is how fast an unreacted site is converted for good, if that were its only reaction. A product can fall back until its by-product leaves, or until a further step uses it up, which is assumed to take a second. Only the time that a site spends unreacted is counted, so a rate can exceed that step's. The rate includes the wait for a molecule, so it can't exceed the collisions, and methods that all reach that limit may still differ on the barrier. Tunnelling, other conformers and a weakly bound molecule's free gliding are left out, so the spread isn't the whole error. These are single steps on an ideal face, and not rates of growth."}, "known_errors": ["This method's transition states missed our check against measurements: r²SCAN+rVV10 put 18 of 19, mostly of small molecules on silicon and metals, lower against the gas than experiments do, and was off by 0.38 eV on average (76% of their mean size, or 3.7 decades in a rate at 250 °C), and rev-vdW-DF2 by 0.30 eV (59%). A second check judged r²SCAN+rVV10's mean errors by pass marks that we fixed beforehand. Its measurements are mostly of small molecules, and its desorptions mostly of weakly bound ones, near 200 K. The 55 free-energy barriers to desorption from metals were 22% off, mostly too high, which passes, but is no better than guessing one value for all (rev-vdW-DF2 was 30% off, mostly too low, and misses). Without Au and Ag r²SCAN+rVV10's error is 32%, which would miss. The 31 on bare oxides and graphite were 18% off, which passes (rev-vdW-DF2 was 29% off, and misses). The 20 prefactors of desorption were 1.5 decades off, mostly too high, which only just passes, but is no better than guessing one value for all. The 16 free-energy barriers to a first reaction on metals were 26% off, mostly too low, which misses (rev-vdW-DF2 was 26% off, mostly too low, and misses). The 14 free-energy barriers to a layer's decomposition on metals were 51% off, mostly too high, which misses, and is no better than guessing one value for all (rev-vdW-DF2 was 50% off, and misses). The worst was four times too high, in a perfect layer that left its fragments no free site, and 3 more layers gave no value. The 10 chances that a precursor reacts at a collision were 4.2 decades off, too high in 8, which misses, and is no better than guessing one value for all (rev-vdW-DF2 was 4.0 decades off, too high in 8, and misses). About half of those references are our estimates from the dose that saturates a face, whereas the calculation is for its best site. The 12 chances that H₂ or CH₄ reacts at a collision with a metal were 1.6 decades off, too high in 12, which passes (rev-vdW-DF2 was 1.0 decades off, too high in 10, and passes). The 43 full layers' densities were 27% off, which misses. On metals the outcome was right for 42 of 43 molecules that react on heating, and 18 of 27 that leave whole, which misses. Another 5 of its slowest cases hadn't ended. No rate was checked for a precursor of Mo, Ru or Hf, on a native oxide, or for any precursor on a layer.", "The layer is one packing in a small periodic cell, on an ideal slab, and a missing molecule repeats in every cell. A real layer has a range of gaps, and boundaries and dirt, and can spread aside to make room. A co-reactant can also change it, as by hydrolysing a silane's remaining ligands. So these numbers don't say whether a real film grows. No barrier in a layer has been checked against a measurement.", "Forty cases on layers were searched again, from another seed and with twice the effort. In r²SCAN+rVV10, 76 bound states moved by 0.06 eV on average (5% of the binding), and three were lower by 0.2 to 0.9 eV. 126 reactions' tops moved by 0.15 eV (13% of their mean distance from the gas's level): 12 were lower by 0.2 to 1.3 eV, and 14 higher by 0.2 to 1.0. So the fastest rate at 250 °C moved over a hundredfold on 17 of 75 faces. Both searches share their potentials and their rules for sites, and can miss the same path.", "Outside the rates, energies are electronic ones, extrapolated to no smearing, with no zero-point, thermal or entropy terms and no spin–orbit coupling. They hold for this slab and coverage, and the slab's size wasn't varied for this case.", "These are calculated steps on ideal slabs, and no forecast of whether or where a film grows, even where the methods agree. A rule that we built on such steps called 22 of 50 published cases of selective deposition rightly (44%), where always saying “no selectivity” gets 25.", "The Al₂O₃ slab isn't in its lowest form. The values here count from the slab as it was prepared, unless they say otherwise."], "doubts": ["This is one patch of 1.1 nm² of one glass, whose sites differ from each other and from other patches'."], "on_the_full_layer": {"doubts": ["Some of these results are doubtful; see the notes after them."], "the_layer_alone": {"room_above_the_roomiest_site_Å": 3.1, "gap_eV": {"r²SCAN+rVV10": 4.56, "HSE06-D3(BJ)": 5.48}, "band_edges_from_the_vacuum_eV": {"r²SCAN+rVV10": {"highest_filled": -6.48, "lowest_empty": -1.91}, "HSE06-D3(BJ)": {"highest_filled": -7.17, "lowest_empty": -1.68}}, "dipole_e_Å": -0.11}, "binding": {"value": {"quantity": "adsorption energy of the whole precursor, which is negative where it binds", "eV": {"r²SCAN+rVV10": -0.45, "HSE06-D3(BJ)": -0.5, "optB88-vdW": -0.56, "rev-vdW-DF2": -0.37, "ωB97M-V": -0.43}, "agreement": "The slab's 5 methods with dispersion agree on the sign, and span 0.19 eV, or 42% of r²SCAN+rVV10's value."}, "held_by": "hydrogen bonding of its O to the face's H", "shortest_distances_Å": {"its O to the face's H": 1.97}, "height_of_its_Mo_above_the_undisturbed_layer's_highest_heavy_atom_Å": 0.7, "bader_charge_of_the_bound_molecule_e": 0.0}, "reactions": [{"sort": "exchange of its Cl with the face's O–H", "equation": "O–H* + MoO₂Cl₂ → O–MoO₂Cl* + HCl"}, {"sort": "an attack across the Si–O bond that anchors the inhibitor", "equation": "O–[C₅H₁₀F₃Si]* + MoO₂Cl₂ → O–MoOCl₂(O[C₅H₁₀F₃Si])*", "outcome": "DFT converged a saddle, which in the learned potential leads from the whole precursor to the products. On the way in between the inhibitors, the potential found no hump that lay above both its own top of the reaction and a level 1.1 eV under the gas.", "values": [{"quantity": "energy of the saddle, from the layer and the gas apart", "eV": {"r²SCAN+rVV10": 0.49, "HSE06-D3(BJ)": 0.66, "optB88-vdW": 0.55, "rev-vdW-DF2": 0.76, "ωB97M-V": 0.56}, "agreement": "The slab's 5 methods with dispersion agree on the sign, and span 0.27 eV, or 55% of r²SCAN+rVV10's value."}, {"quantity": "barrier, from the bound precursor to the saddle", "eV": {"r²SCAN+rVV10": 0.94, "HSE06-D3(BJ)": 1.16, "optB88-vdW": 1.11, "rev-vdW-DF2": 1.13, "ωB97M-V": 0.99}, "agreement": "The slab's 5 methods with dispersion span 0.22 eV, or 23% of r²SCAN+rVV10's value."}, {"quantity": "reaction energy with all the products on the surface, from the layer and the gas apart", "eV": {"r²SCAN+rVV10": -0.78, "HSE06-D3(BJ)": -0.78, "optB88-vdW": -0.62, "rev-vdW-DF2": -0.42, "ωB97M-V": -0.72}, "agreement": "The slab's 5 methods with dispersion agree on the sign, and span 0.36 eV, or 46% of r²SCAN+rVV10's value."}], "notes": ["HSE06-D3(BJ)'s values are less sure, since the program warned of the reaction's top and the products on the surface (dispersion reference change)."], "states": [{"state": "the reaction's top", "energy_eV": 0.49, "lengths_Å": {"Si110–O149": 1.88, "Mo148–O106": 2.04, "Si110–O106": 2.05}, "height_of_its_Mo_above_the_undisturbed_layer's_highest_heavy_atom_Å": -2.3, "bonded_neighbours_Å": {"O106": "Al75 1.78, Mo148 2.04, Si110 2.05", "Si110": "C111 1.86, C115 1.89, C124 1.90, O149 1.88, O106 2.05", "Mo148": "O150 1.70, O149 1.76, O106 2.04, O103 2.30, Cl152 2.29, Cl151 2.53", "O149": "Mo148 1.76, Si110 1.88"}, "bader_charges_e": {"O106": -1.46, "Si110": 3.0, "Mo148": 2.65, "O149": -1.07}, "gap_eV": {"r²SCAN+rVV10": 1.52, "HSE06-D3(BJ)": 2.43}, "dipole_e_Å": -0.9}, {"state": "the products on the surface", "energy_eV": -0.78, "lengths_Å": {"Si110–O149": 1.69, "Mo148–O106": 1.81, "Si110–O106": 3.25}, "height_of_its_Mo_above_the_undisturbed_layer's_highest_heavy_atom_Å": -2.0, "other_changes_among_the_surface's_own_bonds": "O69–H107 formed, and O79–H107 parted", "bonded_neighbours_Å": {"O106": "Al75 1.78, Mo148 1.81", "Si110": "O149 1.69, C115 1.85, C111 1.87, C124 1.88", "Mo148": "O150 1.68, O106 1.81, O149 1.83, O103 2.35, Cl152 2.35, Cl151 2.66", "O149": "Si110 1.69, Mo148 1.83"}, "bader_charges_e": {"O106": -1.21, "Si110": 3.02, "Mo148": 2.7, "O149": -1.27}, "gap_eV": {"r²SCAN+rVV10": 2.54, "HSE06-D3(BJ)": 3.49}, "dipole_e_Å": -0.93}]}], "rates": {"celsius": [250, 400, 550], "gas_pressure_Pa": 10, "log10_collisions_with_a_site_per_second": [4.2, 4.2, 4.1], "the_whole_molecule": {"vibrations": "estimated", "entropy_of_adsorption_J_per_mol_K_at_400_C_and_1_bar": -163, "desorption": {"log10_rate_constant_per_second": {"r²SCAN+rVV10": ["at once", "at once", "at once"], "rev-vdW-DF2": ["at once", "at once", "at once"], "optB88-vdW": [12.4, "at once", "at once"], "HSE06-D3(BJ)": [13.0, "at once", "at once"], "ωB97M-V": ["at once", "at once", "at once"]}}, "log10_share_of_sites_taken_if_it_did_not_react": {"r²SCAN+rVV10": [-9.3, -10.0, -10.5], "rev-vdW-DF2": [-10.0, -10.6, -10.9], "optB88-vdW": [-8.2, -9.2, -9.8], "HSE06-D3(BJ)": [-8.8, -9.6, -10.1], "ωB97M-V": [-9.4, -10.2, -10.6], "spread": [1.8, 1.4, 1.1]}}, "reactions": [{"equation": "O–H* + MoO₂Cl₂ → O–MoO₂Cl* + HCl"}, {"equation": "O–[C₅H₁₀F₃Si]* + MoO₂Cl₂ → O–MoOCl₂(O[C₅H₁₀F₃Si])*, where the inhibitor's group is in square brackets", "note": "By r²SCAN+rVV10 at 250 °C its product mostly falls back, so its rate rests on the assumed further step, and would be higher if that is quicker.", "vibrations": "calculated and estimated", "over_its_transition_state_from_the_bound_molecule": {"log10_prefactor_per_second_at_400_C": 10.5, "log10_rate_constant_per_second": {"r²SCAN+rVV10": [1.7, 3.6, 4.9], "rev-vdW-DF2": [-0.1, 2.2, 3.8], "optB88-vdW": [0.1, 2.4, 3.9], "HSE06-D3(BJ)": [-0.5, 2.0, 3.5], "ωB97M-V": [1.2, 3.2, 4.6], "spread": [2.2, 1.6, 1.4]}}, "log10_rate_per_site_per_second_if_it_were_the_only_reaction": {"r²SCAN+rVV10": [-8.2, -9.7, -10.7], "rev-vdW-DF2": [-11.5, -12.3, -12.8], "optB88-vdW": [-9.6, -10.8, -11.6], "HSE06-D3(BJ)": [-9.3, -9.6, -10.6], "ωB97M-V": [-8.7, -10.0, -11.0], "spread": [3.3, 2.7, 2.2]}}]}, "notes_on_the_results": {"doubts": ["D3's coefficients for Mo switch near these structures, by a step of about 0.10 eV for each such atom, so HSE06-D3(BJ)'s values are less sure."]}}, "on_the_layer_with_one_molecule_missing": {"the_layer_alone": {"room_above_the_roomiest_site_Å": 5.0, "gap_eV": {"r²SCAN+rVV10": 4.48, "HSE06-D3(BJ)": 5.38}, "band_edges_from_the_vacuum_eV": {"r²SCAN+rVV10": {"highest_filled": -6.58, "lowest_empty": -2.1}, "HSE06-D3(BJ)": {"highest_filled": -7.27, "lowest_empty": -1.88}}, "dipole_e_Å": -0.23}, "binding": {"value": {"quantity": "adsorption energy of the whole precursor, which is negative where it binds", "eV": {"r²SCAN+rVV10": -1.52, "HSE06-D3(BJ)": -1.61, "optB88-vdW": -1.53, "rev-vdW-DF2": -1.33, "ωB97M-V": -1.45}, "agreement": "The slab's 5 methods with dispersion agree on the sign, and span 0.28 eV, or 18% of r²SCAN+rVV10's value."}, "held_by": "bonding of its Mo to the face's O, hydrogen bonding of its O to the face's H and hydrogen bonding of its Cl to the face's H", "shortest_distances_Å": {"its O to the face's H": 1.79, "its Mo to the face's O": 2.11}, "height_of_its_Mo_above_the_undisturbed_layer's_highest_heavy_atom_Å": -1.6, "bader_charge_of_the_bound_molecule_e": -0.16}, "reactions": [{"sort": "exchange of its Cl with the face's O–H", "equation": "O–H* + MoO₂Cl₂ → O–MoO₂Cl* + HCl", "outcome": "DFT converged a saddle, which in the learned potential leads from the whole precursor to the products. On the way in between the inhibitors, the potential found no hump that lay above both its own top of the reaction and a level 1.1 eV under the gas.", "values": [{"quantity": "energy of the saddle, from the layer and the gas apart", "eV": {"r²SCAN+rVV10": -0.67, "HSE06-D3(BJ)": -0.73, "optB88-vdW": -0.71, "rev-vdW-DF2": -0.53, "ωB97M-V": -0.48}, "agreement": "The slab's 5 methods with dispersion agree on the sign, and span 0.25 eV, or 37% of r²SCAN+rVV10's value."}, {"quantity": "barrier, from the bound precursor to the saddle", "eV": {"r²SCAN+rVV10": 0.85, "HSE06-D3(BJ)": 0.88, "optB88-vdW": 0.81, "rev-vdW-DF2": 0.8, "ωB97M-V": 0.97}, "agreement": "The slab's 5 methods with dispersion span 0.17 eV, or 20% of r²SCAN+rVV10's value."}, {"quantity": "reaction energy with all the products on the surface, from the layer and the gas apart", "eV": {"r²SCAN+rVV10": -0.9, "HSE06-D3(BJ)": -1.03, "optB88-vdW": -0.99, "rev-vdW-DF2": -0.77, "ωB97M-V": -0.86}, "agreement": "The slab's 5 methods with dispersion agree on the sign, and span 0.26 eV, or 29% of r²SCAN+rVV10's value."}, {"quantity": "reaction energy with its last product in the gas, from the layer and the gas apart", "eV": {"r²SCAN+rVV10": -0.72, "HSE06-D3(BJ)": -0.87, "optB88-vdW": -0.81, "rev-vdW-DF2": -0.67, "ωB97M-V": -0.7}, "agreement": "The slab's 5 methods with dispersion agree on the sign, and span 0.20 eV, or 28% of r²SCAN+rVV10's value."}], "states": [{"state": "the reaction's top", "energy_eV": -0.67, "lengths_Å": {"H109–Cl134": 1.46, "Mo130–O108": 1.88, "O108–H109": 1.32, "Mo130–Cl134": 2.89}, "height_of_its_Mo_above_the_undisturbed_layer's_highest_heavy_atom_Å": -2.0, "bonded_neighbours_Å": {"O108": "Mo130 1.88, Al73 1.91", "H109": "Cl134 1.46", "Mo130": "O132 1.69, O131 1.70, O108 1.88, Cl133 2.26, Cl134 2.89", "Cl134": "H109 1.46, Mo130 2.89"}, "bader_charges_e": {"O108": -1.24, "H109": 0.5, "Mo130": 2.58, "Cl134": -0.55}, "gap_eV": {"r²SCAN+rVV10": 2.53, "HSE06-D3(BJ)": 3.56}, "dipole_e_Å": -0.45}, {"state": "the products on the surface", "energy_eV": -0.9, "lengths_Å": {"H109–Cl134": 1.29, "Mo130–O108": 1.79, "O108–H109": 3.18, "Mo130–Cl134": 3.29}, "height_of_its_Mo_above_the_undisturbed_layer's_highest_heavy_atom_Å": -2.1, "bonded_neighbours_Å": {"O108": "Mo130 1.79, Al73 1.89", "H109": "Cl134 1.29", "Mo130": "O132 1.71, O131 1.71, O108 1.79, Cl133 2.28", "Cl134": "H109 1.29"}, "bader_charges_e": {"O108": -1.17, "H109": 0.32, "Mo130": 2.58, "Cl134": -0.32}, "gap_eV": {"r²SCAN+rVV10": 3.24, "HSE06-D3(BJ)": 4.25}, "dipole_e_Å": -0.35}, {"state": "the surface without what leaves", "energy_eV": -0.72, "lengths_Å": {"Mo130–O108": 1.78}, "height_of_its_Mo_above_the_undisturbed_layer's_highest_heavy_atom_Å": -2.0, "bonded_neighbours_Å": {"O108": "Mo130 1.78, Al73 1.89", "Mo130": "O131 1.71, O132 1.71, O108 1.78, Cl133 2.27"}, "bader_charges_e": {"O108": -1.16, "Mo130": 2.58}, "gap_eV": {"r²SCAN+rVV10": 3.11, "HSE06-D3(BJ)": 4.11}, "dipole_e_Å": -0.36}], "positions_Å": {"the reaction's top": "Al73 2.84 8.35 14.87; O108 3.04 8.51 16.76; H109 2.94 7.52 17.64; Mo130 2.36 9.77 17.98; O131 2.63 11.16 17.04; O132 0.67 9.59 18.07; Cl133 3.26 10.33 19.98; Cl134 2.62 7.07 18.99"}}, {"sort": "an attack across the Si–O bond that anchors the inhibitor", "equation": "O–[C₅H₁₀F₃Si]* + MoO₂Cl₂ → O–MoO₂Cl* + [C₅H₁₀F₃Si]Cl"}], "rates": {"celsius": [250, 400, 550], "gas_pressure_Pa": 10, "log10_collisions_with_a_site_per_second": [4.2, 4.2, 4.1], "the_whole_molecule": {"vibrations": "estimated", "entropy_of_adsorption_J_per_mol_K_at_400_C_and_1_bar": -188, "desorption": {"log10_prefactor_per_second_at_400_C": 17.8, "arrhenius_activation_energy_eV_at_400_C": {"r²SCAN+rVV10": 1.51, "rev-vdW-DF2": 1.32, "optB88-vdW": 1.53, "HSE06-D3(BJ)": 1.61, "ωB97M-V": 1.45}, "log10_rate_constant_per_second": {"r²SCAN+rVV10": [3.2, 6.4, 8.5], "rev-vdW-DF2": [5.0, 7.9, 9.7], "optB88-vdW": [3.1, 6.4, 8.4], "HSE06-D3(BJ)": [2.3, 5.7, 7.9], "ωB97M-V": [3.8, 6.9, 8.9], "spread": [2.7, 2.2, 1.8]}}, "log10_share_of_sites_taken_if_it_did_not_react": {"r²SCAN+rVV10": [0.0, -2.3, -4.4], "rev-vdW-DF2": [-0.9, -3.7, -5.6], "optB88-vdW": [0.0, -2.2, -4.3], "HSE06-D3(BJ)": [0.0, -1.6, -3.8], "ωB97M-V": [-0.1, -2.8, -4.8], "spread": [0.9, 2.1, 1.8]}}, "reactions": [{"equation": "O–H* + MoO₂Cl₂ → O–MoO₂Cl* + HCl", "vibrations": "calculated and estimated", "over_its_transition_state_from_the_bound_molecule": {"log10_prefactor_per_second_at_400_C": 13.2, "arrhenius_activation_energy_eV_at_400_C": {"r²SCAN+rVV10": 0.86, "rev-vdW-DF2": 0.8, "optB88-vdW": 0.82, "HSE06-D3(BJ)": 0.88, "ωB97M-V": 0.98}, "log10_rate_constant_per_second": {"r²SCAN+rVV10": [5.0, 6.8, 8.0], "rev-vdW-DF2": [5.5, 7.2, 8.3], "optB88-vdW": [5.3, 7.1, 8.2], "HSE06-D3(BJ)": [4.7, 6.6, 7.8], "ωB97M-V": [3.8, 5.9, 7.3], "spread": [1.7, 1.3, 1.0]}}, "log10_reverse_rate_constant_per_second": {"r²SCAN+rVV10": [10.5, 11.1, 11.5], "rev-vdW-DF2": [10.4, 11.0, 11.4], "optB88-vdW": [10.1, 10.8, 11.3], "HSE06-D3(BJ)": [9.9, 10.6, 11.1], "ωB97M-V": [9.1, 10.0, 10.6], "spread": [1.4, 1.1, 0.9]}, "desorption_of_its_by_product": "at once", "log10_chance_that_a_colliding_molecule_reacts_before_it_leaves": {"r²SCAN+rVV10": [0.0, -0.2, -0.6], "rev-vdW-DF2": [-0.1, -0.7, -1.4], "optB88-vdW": [0.0, -0.1, -0.4], "HSE06-D3(BJ)": [0.0, -0.1, -0.3], "ωB97M-V": [-0.3, -1.1, -1.7], "spread": [0.3, 1.0, 1.4]}, "log10_rate_per_site_per_second_if_it_were_the_only_reaction": {"r²SCAN+rVV10": [4.1, 4.0, 3.5], "rev-vdW-DF2": [4.1, 3.4, 2.7], "optB88-vdW": [4.2, 4.1, 3.7], "HSE06-D3(BJ)": [4.1, 4.1, 3.8], "ωB97M-V": [3.6, 3.1, 2.5], "spread": [0.6, 1.0, 1.3]}}, {"equation": "O–[C₅H₁₀F₃Si]* + MoO₂Cl₂ → O–MoO₂Cl* + [C₅H₁₀F₃Si]Cl, where the inhibitor's group is in square brackets", "vibrations": "estimated", "over_its_transition_state_from_the_bound_molecule": {"log10_prefactor_per_second_at_400_C": 13.2, "log10_rate_constant_per_second": {"r²SCAN+rVV10": [-3.2, 0.5, 2.8], "rev-vdW-DF2": [-2.6, 0.9, 3.2], "optB88-vdW": [-2.9, 0.7, 3.0], "HSE06-D3(BJ)": [-3.1, 0.6, 2.9], "ωB97M-V": [-2.7, 0.8, 3.1], "spread": [0.6, 0.4, 0.4]}}, "log10_rate_per_site_per_second_if_it_were_the_only_reaction": {"r²SCAN+rVV10": [-3.2, -1.8, -1.6], "rev-vdW-DF2": [-3.5, -2.8, -2.4], "optB88-vdW": [-2.9, -1.5, -1.3], "HSE06-D3(BJ)": [-3.1, -1.0, -0.9], "ωB97M-V": [-2.9, -2.0, -1.7], "spread": [0.6, 1.8, 1.5]}}]}}, "run_times": ["annealing of the layer with the learned potential PET-MAD and D3(BJ), 2 runs (129 to 147 atoms): 450 to 627 s each on 16 vCPUs (AMD EPYC, Intel Xeon).", "search for the precursor's poses on the layer with the learned potential PET-MAD and D3(BJ), 2 runs (134 to 152 atoms): 938 to 1,196 s each on 16 vCPUs (AMD EPYC).", "search for the precursor's reaction in the layer with the learned potential PET-MAD and D3(BJ), 4 runs (134 to 152 atoms): 2,528 to 4,777 s each on 16 vCPUs (AMD EPYC, Intel Xeon).", "r²SCAN+rVV10 relaxation of a molecule in the DFT code, with the learned potential PET-MAD choosing the steps, 3 runs (2 to 20 atoms): 22 to 84 s each on 8 vCPUs (AMD EPYC, Intel Xeon).", "r²SCAN+rVV10 single point of a molecule in the DFT code, with a search for lower electronic states, 3 runs (2 to 20 atoms): 28 to 125 s each on 8 vCPUs (AMD EPYC, Intel Xeon).", "r²SCAN+rVV10 relaxation, with the learned potential PET-MAD choosing the steps, 19 runs (114 to 152 atoms): 25 to 441 s each on 16 vCPUs (AMD EPYC, Intel Xeon).", "anneals by molecular dynamics, and relaxations with a learned potential, and not DFT, 7 runs (134 to 152 atoms): 51 to 122 s each on one shared H100.", "r²SCAN+rVV10 single point, with a search for lower electronic states, 14 runs (114 to 152 atoms): 74 to 277 s each on 16 vCPUs (AMD EPYC, Intel Xeon).", "r²SCAN+rVV10 held relaxation, with the learned potential PET-MAD choosing the steps, 2 runs (152 atoms): 117 to 299 s each on 16 vCPUs (AMD EPYC, Intel Xeon).", "r²SCAN+rVV10 search for a saddle in the DFT code, with the learned potential PET-MAD choosing the steps, 5 runs (134 to 152 atoms): 179 to 572 s each on 16 vCPUs (AMD EPYC, Intel Xeon).", "rev-vdW-DF2 single point, with a search for lower electronic states, 2 runs (129 to 147 atoms): 70 to 169 s each on 16 vCPUs (Intel Xeon).", "optB88-vdW single point, with a search for lower electronic states, 2 runs (129 to 147 atoms): 49 to 126 s each on 16 vCPUs (Intel Xeon).", "HSE06-D3(BJ) single point, with a search for lower electronic states, 2 runs (129 to 147 atoms): 205 to 221 s each on 16 vCPUs (Intel Xeon).", "ωB97M-V single point, with a search for lower electronic states, 2 runs (129 to 147 atoms): 607 to 695 s each on 16 vCPUs (Intel Xeon).", "rev-vdW-DF2 single point of a molecule in the DFT code, with a search for lower electronic states, 3 runs (2 to 20 atoms): 21 to 61 s each on 8 vCPUs (AMD EPYC, Intel Xeon).", "optB88-vdW single point of a molecule in the DFT code, with a search for lower electronic states, 3 runs (2 to 20 atoms): 24 to 63 s each on 8 vCPUs (AMD EPYC, Intel Xeon).", "HSE06-D3(BJ) single point of a molecule in the DFT code, with a search for lower electronic states, 2 runs (2 to 5 atoms): 23 to 42 s each on 8 vCPUs (AMD EPYC).", "ωB97M-V single point of a molecule in the DFT code, with a search for lower electronic states, 2 runs (2 to 5 atoms): 46 to 53 s each on 8 vCPUs (AMD EPYC).", "rev-vdW-DF2 single points on 5 structures in the DFT code, with a search for lower electronic states (152 atoms): 662 s on 16 vCPUs (Intel Xeon).", "optB88-vdW single points on 5 structures in the DFT code, with a search for lower electronic states (152 atoms): 500 s on 16 vCPUs (Intel Xeon).", "HSE06-D3(BJ) single points on 5 structures in the DFT code, with a search for lower electronic states (152 atoms): 2,583 s on 16 vCPUs (Intel Xeon).", "ωB97M-V single points on 5 structures in the DFT code, with a search for lower electronic states (152 atoms): 8,718 s on 16 vCPUs (Intel Xeon).", "r²SCAN+rVV10 force constants by finite differences in the DFT code, 5 runs (129 to 152 atoms): 308 to 1,850 s each on 16 vCPUs (Intel Xeon).", "r²SCAN+rVV10 force constants by finite differences in the DFT code (5 atoms): 425 s on 8 vCPUs (Intel Xeon).", "HSE06-D3(BJ) single point of a molecule in the DFT code, with a search for lower electronic states (20 atoms): 57 s on 16 vCPUs (Intel Xeon).", "ωB97M-V single point of a molecule in the DFT code, with a search for lower electronic states (20 atoms): 193 s on 16 vCPUs (Intel Xeon).", "rev-vdW-DF2 single points on 7 structures in the DFT code, with a search for lower electronic states (134 atoms): 678 s on 16 vCPUs (Intel Xeon).", "optB88-vdW single points on 7 structures in the DFT code, with a search for lower electronic states (134 atoms): 595 s on 16 vCPUs (Intel Xeon).", "HSE06-D3(BJ) single points on 7 structures in the DFT code, with a search for lower electronic states (134 atoms): 3,504 s on 16 vCPUs (Intel Xeon).", "ωB97M-V single points on 7 structures in the DFT code, with a search for lower electronic states (134 atoms): 8,319 s on 16 vCPUs (Intel Xeon)."]}